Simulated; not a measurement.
{"material": "Ag(001) on B-ended TaB₂(0001) (aluminium diboride structure)", "family": "metal films on borides", "design": {"metal": "Ag(001)", "substrate": "TaB2(0001):B"}, "interface": "Ag(001) on B-ended TaB₂(0001) (aluminium diboride structure)", "metal_structure": "fcc", "model": "A clean film on a clean face, at 0 K. It is strained to a common cell with at least six of its atoms to a layer, and never to a smaller one or a multiple of that, even where the two lattices match, so it usually meets the face at many different sites. The work of adhesion is the work to part them, or twice the metal's surface energy if that is less. The contact angle follows from it by the Young–Dupré equation.", "method": "r²SCAN+rVV10 with PAW at 450 eV, in the DFT code. The learned potential PET-MAD searched for the face's reconstruction and the film's placing, and DFT relaxed the lowest that it found, with the ceramic's lower half held and the film's outer layers rigid. There is no dipole correction. Each material's crystal and surface energy, and an insulator's band edges, were calculated once beforehand, and aren't among this design's timed runs.", "check_against_measurements": {"summary": "The work of adhesion was compared with published wetting, mostly read at second hand (Samsonov 1973, Passerone 2006 and 2007, and others). Nearly all is of liquid drops, whose works were divided by 0.78, the median ratio of the liquids' measured tensions to the calculated surface energies. On 18 pairs, changes were 1.21 J/m² off, against 1.36 for predicting none. All 18 were calculated to wet fully, though 13 were measured at over 90°, perhaps on oxidised faces. Each value is then twice the metal's surface energy, whatever the substrate. With one disputed pair, Cu on TiB₂, the method is no better than predicting no change. The height is unchecked. Those pairs are all on TiB₂, ZrB₂ and HfB₂, so the other borides are unchecked, as are films of Sb, Bi and compounds.", "properties": {"work of adhesion": {"bar": "missed, with an error in a change of 1.21 J/m² where at most 0.45 was allowed, and 55% of signs right where 80% were needed", "least_change_taken_as_resolved": "1.3 J/m²"}}}, "work_of_adhesion_J_per_m2": 2.24, "work_to_part_J_per_m2": 2.24, "work_to_part_before_sides_relax_J_per_m2": 2.26, "work_to_part_by_PET_MAD_J_per_m2": 1.58, "given_back_as_sides_relax_J_per_m2": {"film": 0.02, "ceramic": 0.01}, "contact_angle_degrees": 43, "metal_surface_energy_J_per_m2": 1.29, "ceramic_surface_energy_mean_of_both_faces_J_per_m2": 2.98, "first_layer_above_highest_ceramic_atom_angstrom": 2.2, "first_layer_to_nearest_ceramic_atom": {"Ag–B": {"least_angstrom": 2.29, "mean_angstrom": 2.38, "film_atoms": 12, "film_atoms_near_the_least": 12, "near_means_within_angstrom": 0.35}, "Ag–Ta": {"least_angstrom": 3.83, "mean_angstrom": 4.06, "film_atoms": 12, "film_atoms_near_the_least": 10, "near_means_within_angstrom": 0.35}}, "in_the_top_angstrom_of_a_cell_of_the_bare_face": "2 B", "area_angstrom2": 99.0, "film_principal_strains": [0.0314, -0.0369], "angle_as_laid_between_film_shortest_in_plane_bond_and_face_shortest_repeat_degrees": 13.9, "k_mesh": [3, 3, 1], "structure_relaxed_by_PET_MAD": {"cell_angstrom": [[-4.629, 8.018, 0.0], [-7.716, -8.018, 0.0], [0.0, 0.0, 27.551]], "elements": ["B", "B", "B", "B", "B", "B", "B", "B", "B", "B", "B", "B", "B", "B", "B", "B", "B", "B", "B", "B", "B", "B", "B", "B", "Ta", "Ta", "Ta", "Ta", "Ta", "Ta", "Ta", "Ta", "Ta", "Ta", "Ta", "Ta", "B", "B", "B", "B", "B", "B", "B", "B", "B", "B", "B", "B", "B", "B", "B", "B", "B", "B", "B", "B", "B", "B", "B", "B", "Ta", "Ta", "Ta", "Ta", "Ta", "Ta", "Ta", "Ta", "Ta", "Ta", "Ta", "Ta", "B", "B", "B", "B", "B", "B", "B", "B", "B", "B", "B", "B", "B", "B", "B", "B", "B", "B", "B", "B", "B", "B", "B", "B", "Ta", "Ta", "Ta", "Ta", "Ta", "Ta", "Ta", "Ta", "Ta", "Ta", "Ta", "Ta", "Ag", "Ag", "Ag", "Ag", "Ag", "Ag", "Ag", "Ag", "Ag", "Ag", "Ag", "Ag", "Ag", "Ag", "Ag", "Ag", "Ag", "Ag", "Ag", "Ag", "Ag", "Ag", "Ag", "Ag", "Ag", "Ag", "Ag", "Ag", "Ag", "Ag", "Ag", "Ag", "Ag", "Ag", "Ag", "Ag", "Ag", "Ag", "Ag", "Ag", "Ag", "Ag", "Ag", "Ag", "Ag", "Ag", "Ag", "Ag"], "positions_angstrom": [[-9.262, -1.796, 13.652], [-7.712, 0.893, 13.654], [-6.166, 3.57, 13.64], [-7.715, -4.446, 13.644], [-6.169, -1.777, 13.642], [-4.63, 0.896, 13.609], [-3.089, 3.558, 13.609], [-10.796, 0.876, 13.643], [-4.628, -4.459, 13.632], [-3.093, -1.782, 13.655], [-1.548, 0.894, 13.651], [-4.623, 6.226, 13.66], [-7.72, -0.897, 13.651], [-6.168, 1.789, 13.658], [-4.623, 4.456, 13.613], [-6.172, -3.564, 13.638], [-4.633, -0.878, 13.638], [-3.091, 1.793, 13.653], [-9.263, -3.571, 13.634], [-9.26, 1.777, 13.632], [-7.717, 4.444, 13.643], [-1.541, -0.897, 13.658], [-7.709, -6.238, 13.668], [-10.798, -0.898, 13.609], [-9.255, -0.002, 11.998], [-7.726, 2.671, 11.991], [-6.189, 5.348, 12.0], [-7.706, -2.67, 11.992], [-6.18, 0.002, 11.995], [-4.641, 2.673, 11.998], [-3.084, 5.346, 12.0], [-6.172, -5.347, 11.994], [-4.633, -2.67, 11.992], [-3.085, 0.003, 12.004], [-1.529, 2.671, 12.0], [-0.006, -0.002, 12.007], [-9.26, -1.783, 10.333], [-7.717, 0.892, 10.33], [-6.174, 3.567, 10.332], [-7.716, -4.455, 10.332], [-6.172, -1.779, 10.331], [-4.63, 0.894, 10.333], [-3.087, 3.565, 10.335], [-10.804, 0.887, 10.336], [-4.631, -4.454, 10.332], [-3.088, -1.777, 10.334], [-1.544, 0.892, 10.335], [-4.632, 6.237, 10.338], [-7.717, -0.891, 10.33], [-6.174, 1.784, 10.331], [-4.631, 4.456, 10.334], [-6.173, -3.564, 10.331], [-4.63, -0.886, 10.334], [-3.086, 1.784, 10.337], [-9.259, -3.565, 10.333], [-9.261, 1.78, 10.331], [-7.717, 4.457, 10.332], [-1.544, -0.889, 10.335], [-7.715, -6.24, 10.334], [-10.803, -0.893, 10.333], [-9.259, -0.0, 8.665], [-7.716, 2.673, 8.665], [-6.172, 5.346, 8.665], [-7.716, -2.673, 8.665], [-6.172, -0.0, 8.665], [-4.629, 2.673, 8.665], [-3.086, 5.346, 8.665], [-6.172, -5.346, 8.665], [-4.629, -2.673, 8.665], [-3.086, 0.0, 8.665], [-1.543, 2.673, 8.665], [0.0, 0.0, 8.665], [-9.26, -1.782, 7.003], [-7.717, 0.89, 7.003], [-6.174, 3.563, 7.003], [-7.717, -4.455, 7.003], [-6.174, -1.782, 7.003], [-4.63, 0.89, 7.003], [-3.087, 3.563, 7.003], [-10.803, 0.89, 7.003], [-4.63, -4.455, 7.003], [-3.087, -1.782, 7.003], [-1.544, 0.89, 7.003], [-4.63, 6.236, 7.003], [-7.715, -0.89, 7.002], [-6.172, 1.782, 7.002], [-4.629, 4.455, 7.002], [-6.172, -3.563, 7.002], [-4.629, -0.89, 7.002], [-3.086, 1.782, 7.002], [-9.258, -3.563, 7.002], [-9.258, 1.782, 7.002], [-7.715, 4.455, 7.002], [-1.542, -0.89, 7.002], [-7.715, -6.236, 7.002], [-10.801, -0.89, 7.002], [-9.259, -0.0, 5.5], [-7.716, 2.673, 5.5], [-6.173, 5.345, 5.5], [-7.716, -2.673, 5.5], [-6.173, -0.0, 5.5], [-4.63, 2.673, 5.5], [-3.086, 5.345, 5.5], [-6.173, -5.346, 5.5], [-4.63, -2.673, 5.5], [-3.086, -0.0, 5.5], [-1.543, 2.673, 5.5], [-0.0, -0.0, 5.5], [-8.872, 1.041, 15.818], [-6.716, -1.026, 15.826], [-9.088, 4.958, 15.701], [-10.825, -0.946, 15.881], [-8.725, -2.955, 15.82], [-11.156, 3.076, 15.725], [-12.704, -2.974, 15.831], [-10.583, -5.03, 15.84], [-13.025, 1.023, 15.846], [-6.875, 2.996, 15.799], [-12.494, -7.037, 15.877], [-14.915, -1.007, 15.834], [-9.02, 3.037, 17.877], [-6.833, 1.01, 17.91], [-4.637, -1.04, 17.888], [-10.953, 1.061, 17.894], [-8.76, -0.98, 17.916], [-6.57, -3.014, 17.885], [-12.874, -0.982, 17.927], [-10.693, -2.994, 17.939], [-8.517, -4.986, 17.913], [-14.793, -3.01, 17.901], [-12.618, -4.999, 17.933], [-10.437, -7.02, 17.926], [-8.889, 1.014, 20.013], [-6.703, -0.991, 20.013], [-9.146, 5.023, 20.013], [-10.818, -0.991, 20.013], [-8.632, -2.995, 20.013], [-11.075, 3.018, 20.013], [-12.747, -2.995, 20.013], [-10.561, -5.0, 20.013], [-13.004, 1.014, 20.013], [-6.96, 3.018, 20.013], [-12.49, -7.004, 20.013], [-14.933, -0.991, 20.013], [-9.018, 3.018, 22.051], [-6.832, 1.014, 22.051], [-4.646, -0.991, 22.051], [-10.947, 1.014, 22.051], [-8.761, -0.991, 22.051], [-6.574, -2.995, 22.051], [-12.876, -0.991, 22.051], [-10.69, -2.995, 22.051], [-8.503, -5.0, 22.051], [-14.804, -2.995, 22.051], [-12.618, -5.0, 22.051], [-10.432, -7.004, 22.051]]}, "structure_relaxed_by_DFT": {"cell_angstrom": [[-4.629, 8.018, 0.0], [-7.716, -8.018, 0.0], [0.0, 0.0, 27.551]], "elements": ["B", "B", "B", "B", "B", "B", "B", "B", "B", "B", "B", "B", "B", "B", "B", "B", "B", "B", "B", "B", "B", "B", "B", "B", "Ta", "Ta", "Ta", "Ta", "Ta", "Ta", "Ta", "Ta", "Ta", "Ta", "Ta", "Ta", "B", "B", "B", "B", "B", "B", "B", "B", "B", "B", "B", "B", "B", "B", "B", "B", "B", "B", "B", "B", "B", "B", "B", "B", "Ta", "Ta", "Ta", "Ta", "Ta", "Ta", "Ta", "Ta", "Ta", "Ta", "Ta", "Ta", "B", "B", "B", "B", "B", "B", "B", "B", "B", "B", "B", "B", "B", "B", "B", "B", "B", "B", "B", "B", "B", "B", "B", "B", "Ta", "Ta", "Ta", "Ta", "Ta", "Ta", "Ta", "Ta", "Ta", "Ta", "Ta", "Ta", "Ag", "Ag", "Ag", "Ag", "Ag", "Ag", "Ag", "Ag", "Ag", "Ag", "Ag", "Ag", "Ag", "Ag", "Ag", "Ag", "Ag", "Ag", "Ag", "Ag", "Ag", "Ag", "Ag", "Ag", "Ag", "Ag", "Ag", "Ag", "Ag", "Ag", "Ag", "Ag", "Ag", "Ag", "Ag", "Ag", "Ag", "Ag", "Ag", "Ag", "Ag", "Ag", "Ag", "Ag", "Ag", "Ag", "Ag", "Ag"], "positions_angstrom": [[-9.258, -1.788, 13.626], [-7.717, 0.894, 13.625], [-6.172, 3.566, 13.607], [-7.712, -4.448, 13.616], [-6.17, -1.776, 13.612], [-4.63, 0.895, 13.591], [-3.088, 3.563, 13.594], [-10.797, 0.884, 13.619], [-4.63, -4.454, 13.605], [-3.092, -1.78, 13.623], [-1.544, 0.895, 13.619], [-4.627, 6.231, 13.634], [-7.715, -0.893, 13.621], [-6.174, 1.786, 13.631], [-4.628, 4.456, 13.596], [-6.171, -3.564, 13.614], [-4.633, -0.883, 13.615], [-3.089, 1.79, 13.63], [-9.259, -3.564, 13.603], [-9.261, 1.777, 13.603], [-7.72, 4.448, 13.617], [-1.545, -0.894, 13.627], [-7.71, -6.238, 13.634], [-10.799, -0.895, 13.59], [-9.256, -0.005, 11.956], [-7.724, 2.672, 11.95], [-6.184, 5.345, 11.96], [-7.706, -2.672, 11.952], [-6.174, 0.004, 11.954], [-4.635, 2.675, 11.96], [-3.084, 5.344, 11.961], [-6.168, -5.348, 11.954], [-4.632, -2.668, 11.952], [-3.085, 0.004, 11.963], [-1.532, 2.674, 11.961], [-0.001, -0.003, 11.964], [-9.258, -1.784, 10.32], [-7.716, 0.891, 10.319], [-6.174, 3.566, 10.32], [-7.714, -4.457, 10.32], [-6.171, -1.78, 10.319], [-4.63, 0.894, 10.32], [-3.086, 3.564, 10.322], [-10.802, 0.887, 10.321], [-4.63, -4.454, 10.319], [-3.088, -1.778, 10.323], [-1.543, 0.891, 10.323], [-4.631, 6.236, 10.325], [-7.715, -0.891, 10.318], [-6.173, 1.784, 10.32], [-4.63, 4.456, 10.322], [-6.172, -3.565, 10.32], [-4.629, -0.887, 10.32], [-3.084, 1.783, 10.324], [-9.257, -3.566, 10.321], [-9.26, 1.779, 10.319], [-7.717, 4.457, 10.32], [-1.543, -0.889, 10.323], [-7.714, -6.24, 10.324], [-10.802, -0.893, 10.321], [-9.259, 0.0, 8.665], [-7.716, 2.673, 8.665], [-6.172, 5.346, 8.665], [-7.716, -2.673, 8.665], [-6.172, 0.0, 8.665], [-4.629, 2.673, 8.665], [-3.086, 5.346, 8.665], [-6.172, -5.346, 8.665], [-4.629, -2.673, 8.665], [-3.086, 0.0, 8.665], [-1.543, 2.673, 8.665], [0.0, 0.0, 8.665], [-9.26, -1.782, 7.003], [-7.717, 0.89, 7.003], [-6.174, 3.563, 7.003], [-7.717, -4.455, 7.003], [-6.174, -1.782, 7.003], [-4.63, 0.89, 7.003], [-3.087, 3.563, 7.003], [-10.803, 0.89, 7.003], [-4.63, -4.455, 7.003], [-3.087, -1.782, 7.003], [-1.544, 0.89, 7.003], [-4.63, 6.236, 7.003], [-7.715, -0.89, 7.002], [-6.172, 1.782, 7.002], [-4.629, 4.455, 7.002], [-6.172, -3.563, 7.002], [-4.629, -0.89, 7.002], [-3.086, 1.782, 7.002], [-9.258, -3.563, 7.002], [-9.258, 1.782, 7.002], [-7.715, 4.455, 7.002], [-1.542, -0.89, 7.002], [-7.715, -6.236, 7.002], [-10.801, -0.89, 7.002], [-9.259, -0.0, 5.5], [-7.716, 2.673, 5.5], [-6.173, 5.345, 5.5], [-7.716, -2.673, 5.5], [-6.173, -0.0, 5.5], [-4.63, 2.673, 5.5], [-3.086, 5.345, 5.5], [-6.173, -5.346, 5.5], [-4.63, -2.673, 5.5], [-3.086, -0.0, 5.5], [-1.543, 2.673, 5.5], [-0.0, -0.0, 5.5], [-8.853, 1.094, 15.829], [-6.731, -1.065, 15.834], [-9.076, 4.91, 15.753], [-10.808, -0.908, 15.882], [-8.764, -2.976, 15.831], [-11.189, 3.105, 15.77], [-12.658, -2.963, 15.845], [-10.618, -5.039, 15.851], [-13.052, 1.037, 15.851], [-6.823, 3.017, 15.819], [-12.492, -7.078, 15.879], [-14.899, -1.049, 15.841], [-9.014, 3.031, 17.885], [-6.826, 1.003, 17.889], [-4.636, -1.054, 17.874], [-10.958, 1.07, 17.88], [-8.763, -0.973, 17.894], [-6.581, -3.013, 17.887], [-12.871, -0.978, 17.908], [-10.695, -2.987, 17.925], [-8.532, -4.987, 17.903], [-14.782, -3.017, 17.895], [-12.609, -5.008, 17.921], [-10.441, -7.031, 17.908], [-8.89, 1.012, 19.969], [-6.704, -0.993, 19.969], [-9.148, 5.021, 19.969], [-10.819, -0.993, 19.969], [-8.633, -2.997, 19.969], [-11.076, 3.017, 19.969], [-12.748, -2.997, 19.969], [-10.562, -5.002, 19.969], [-13.005, 1.012, 19.969], [-6.961, 3.017, 19.969], [-12.491, -7.006, 19.969], [-14.934, -0.993, 19.969], [-9.019, 3.017, 22.007], [-6.833, 1.012, 22.007], [-4.647, -0.992, 22.007], [-10.948, 1.012, 22.007], [-8.762, -0.992, 22.007], [-6.576, -2.997, 22.007], [-12.877, -0.992, 22.007], [-10.691, -2.997, 22.007], [-8.504, -5.002, 22.007], [-14.806, -2.997, 22.007], [-12.62, -5.002, 22.007], [-10.433, -7.006, 22.007]]}, "run_times": ["search of a film's placings with PET-MAD (156 atoms): 62 s on 16 vCPUs (AMD EPYC).", "r²SCAN+rVV10 relaxation of a slab, 5 runs (48 to 156 atoms): 45 to 809 s each on 16 vCPUs (AMD EPYC, Intel Xeon)."]}